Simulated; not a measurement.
{"formula": "C2H6N8O3Pb", "space_group": "P2_1/c", "property": "effective masses", "method": {"name": "r²SCAN+rVV10 without spin–orbit coupling or phonons, as the bare bands' conductivity masses, averaged over each edge's carriers at 300 K", "program": "The DFT code and BoltzTraP2 26.3.1"}, "notes": ["A carrier's mass is the harmonic mean over directions.", "The distance to the next band is the least at one k-point, among the states within 0.1 eV of the edge.", "Spin–orbit coupling on its heavy atoms can change the masses markedly.", "Coordinates of k are in the reciprocal axes of the conventional cell.", "The remaining notes are on the crystal's structure and ground state.", "The gap in r²SCAN+rVV10 is typically 20 to 30% too narrow, by our tests.", "With spin–orbit coupling a gap in r²SCAN+rVV10 is usually too narrow, so it needn't be nearer the real one than the gap without."], "caution": "Some of these results are doubtful; see the notes after them.", "values": {"electron_mass_mₑ": 4.3, "electron_masses_by_direction_mₑ": {"at 5° from the normal to the ab plane": 3.2, "along b": 3.3, "at 5° from a": 12}, "electron_density_of_states_mass_mₑ": 5.9, "effective_density_of_conduction_states_at_300_K_per_cm3": 3.6e+20, "conduction_bottom_at": "near k = (0.21, 0, −0.16)", "distance_to_the_next_conduction_band_eV": 0.0, "hole_mass_mₑ": 8.5, "hole_masses_by_direction_mₑ": {"at 10° from c": 4.7, "along b": 12, "at 10° from the normal to the bc plane": 17}, "hole_density_of_states_mass_mₑ": 11, "effective_density_of_valence_states_at_300_K_per_cm3": 8.8e+20, "valence_top_at": "near k = (0.14, 0, −0.58)", "distance_to_the_next_valence_band_eV": 0.0}, "structure": {"cell": {"a": 6.539, "b": 13.658, "c": 10.235, "beta": 115.26}, "sites": [["Pb", "4e", 0.1385, 0.1987, 0.0707], ["C", "4e", 0.244, 0.06, 0.532], ["C", "4e", 0.2543, 0.062, 0.6753], ["O", "4e", 0.2242, 0.5923, 0.592], ["O", "4e", 0.252, 0.718, 0.9887], ["O", "4e", 0.4232, 0.7051, 0.3012], ["N", "4e", 0.2134, 0.1137, 0.3305], ["N", "4e", 0.2175, 0.1424, 0.4558], ["N", "4e", 0.2223, 0.1454, 0.7322], ["N", "4e", 0.2351, 0.0184, 0.3308], ["N", "4e", 0.2349, 0.1205, 0.8607], ["N", "4e", 0.254, 0.5179, 0.9564], ["N", "4e", 0.2723, 0.0264, 0.8806], ["N", "4e", 0.2863, 0.5129, 0.2655], ["H", "4e", 0.2272, 0.5534, 0.6734], ["H", "4e", 0.2578, 0.5475, 0.5287], ["H", "4e", 0.2579, 0.6454, 0.984], ["H", "4e", 0.3344, 0.736, 0.0902], ["H", "4e", 0.3671, 0.7344, 0.3673], ["H", "4e", 0.3662, 0.6366, 0.2856]], "relaxed_in": "r²SCAN+rVV10", "starting_structure": "a measured one from the Crystallography Open Database"}, "ground_state": {"method": "r²SCAN+rVV10", "program": "dft", "energy_above_hull_meV_per_atom": 206, "magnetic_order": "none"}, "notes_on_the_results": {"notes": ["HSE06 puts the conduction bottom at Γ, so the electrons' masses may differ from these.", "A check of the slopes at some points suggests that the interpolation makes the holes about 9% too heavy.", "The remaining notes are on the crystal's structure and ground state.", "Its volume ends 6% smaller than in the measured structure from which it began. The calculation leaves out thermal and zero-point expansion.", "The ground state's band edges weren't searched for again with spin–orbit coupling, so its gap with that may be too wide."], "on_the_method": {"known_error": "We have no test on bands as narrow as its electrons' and holes', whose masses depend strongly on the functional, and whose real carriers often hop as small polarons."}}, "run_times": {"this_property": ["r²SCAN+rVV10 single point with band energies, 6 runs (80 atoms, 12 k-points): from 9 s (bands at 2 k-points) to 1.9 min (bands at 320 k-points) on 16 vCPUs (AMD EPYC), summing to 6.5 min.", "BoltzTraP2, band interpolation and Boltzmann transport (80 atoms, 14 bands, 487 irreducible k-points): 4 s on 4 vCPUs (Intel Xeon).", "Together these used 1.7 vCPU-hours."]}}